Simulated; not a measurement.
{"formula": "Y4Al2O9", "space_group": "P2_1/c", "property": "Seebeck coefficient against doping and temperature", "of": {"carriers": "holes"}, "method": {"name": "Boltzmann equation at a constant relaxation time, on r²SCAN's bands with spin–orbit coupling", "program": "The DFT code and BoltzTraP2 26.3.1", "known_error": "In our only tests with gaps over 1 eV in r²SCAN, on three oxides and TiCoSb, whose gaps reach 2.2 eV, it fell short of all 14 measured coefficients, typically by a third. Our checks add no k-points between the lines that a note describes, so a value can occasionally be off by several times what they show, above all where many bands cross near an edge, as in a supercell."}, "notes": ["Each mass is that of one parabolic band with as many holes and the same conductivity or Seebeck coefficient.", "The values without an axis are for grains of all orientations side by side. In so low a symmetry the axes are the conductivity's principal ones, which are found anew at each doping and temperature.", "While one sign of carrier conducts, the coefficient depends on how the relaxation time changes with energy, and not on its length. The second set of values has scattering in proportion to the density of states, which in doped crystals missed measurements by more, nearly always falling short, and sometimes had the wrong sign.", "Doping only moves the Fermi level in the static crystal's bands, which is crude at 10²¹ per cm³. Phonon drag and polarons are left out, and whether the crystal can be so doped or so heated isn't calculated.", "The remaining notes are on the crystal's structure and ground state.", "The gap in r²SCAN is typically 20 to 30% too narrow, by our tests."], "caution": "Some of these results are doubtful; see the notes after them.", "structure": {"cell": {"a": 7.347, "b": 10.415, "c": 11.135, "beta": 108.35}, "sites": [["Y", "4e", 0.0852, 0.117, 0.4117], ["Y", "4e", 0.2321, 0.6118, 0.7131], ["Y", "4e", 0.2764, 0.0941, 0.8051], ["Y", "4e", 0.4092, 0.6326, 0.0587], ["Al", "4e", 0.0883, 0.6801, 0.3842], ["Al", "4e", 0.4551, 0.1748, 0.1243], ["O", "4e", 0.0258, 0.5244, 0.3293], ["O", "4e", 0.0332, 0.2286, 0.7477], ["O", "4e", 0.1134, 0.7366, 0.5366], ["O", "4e", 0.1891, 0.0033, 0.6064], ["O", "4e", 0.3185, 0.7228, 0.3824], ["O", "4e", 0.3218, 0.2366, 0.9779], ["O", "4e", 0.3334, 0.0002, 0.3911], ["O", "4e", 0.4329, 0.0104, 0.1414], ["O", "4e", 0.4759, 0.2418, 0.7659]], "relaxed_in": "r²SCAN", "starting_structure": "a calculated one from the Materials Project"}, "values": {"net_doping_per_cm3": [1e+18, 1e+19, 1e+20, 1e+21], "seebeck_coefficient_microvolt_per_K": {"300 K": [784, 586, 388, 190], "600 K": [832, 633, 435, 235], "900 K": [861, 663, 464, 265]}, "seebeck_coefficient_with_scattering_by_density_of_states_microvolt_per_K": {"300 K": [756, 558, 361, 169], "600 K": [816, 618, 420, 221], "900 K": [850, 651, 453, 254]}, "seebeck_coefficient_by_axis_microvolt_per_K": {"best conducting": {"300 K": [784, 586, 387, 185], "600 K": [820, 622, 423, 222], "900 K": [849, 651, 452, 253]}, "second": {"300 K": [null, null, null, null], "600 K": [null, null, null, null], "900 K": [null, null, null, null]}, "third": {"300 K": [757, 558, 361, 170], "600 K": [844, 646, 448, 254], "900 K": [886, 687, 489, 292]}}, "conductivity_over_relaxation_time_1e18_per_ohm_m_s": {"300 K": [0.0026, 0.026, 0.26, 2.4], "600 K": [0.0017, 0.017, 0.17, 1.6], "900 K": [0.0013, 0.013, 0.13, 1.2]}, "conductivity_over_relaxation_time_by_axis_1e18_per_ohm_m_s": {"best conducting": {"300 K": [0.0048, 0.048, 0.48, 4.5], "600 K": [0.0031, 0.031, 0.3, 2.8], "900 K": [0.0021, 0.021, 0.21, 2.0]}, "second": {"300 K": [null, null, null, null], "600 K": [null, null, null, null], "900 K": [null, null, null, null]}, "third": {"300 K": [0.0012, 0.012, 0.11, 0.95], "600 K": [0.00073, 0.0073, 0.073, 0.68], "900 K": [0.0006, 0.006, 0.059, 0.58]}}, "fermi_level_below_the_valence_band_top_eV": {"300 K": [-0.18, -0.12, -0.06, 0.0], "600 K": [-0.42, -0.3, -0.18, -0.05], "900 K": [-0.66, -0.48, -0.3, -0.12]}, "conductivity_mass_in_electron_masses": {"300 K": [11, 11, 11, 12], "600 K": [16, 16, 16, 17], "900 K": [22, 22, 22, 23]}, "seebeck_mass_in_electron_masses": {"300 K": [9.5, 9.5, 9.4, 8.8], "600 K": [6.9, 6.9, 6.8, 6.5], "900 K": [5.7, 5.7, 5.7, 5.5]}, "highest_power_factor_over_relaxation_time_1e10_W_per_m_K2_s": {"300 K": 8.6, "600 K": 9.1, "900 K": 8.6}, "doping_at_that_power_factor_per_cm3": {"300 K": 1e+21, "600 K": 1e+21, "900 K": 1e+21}, "seebeck_coefficient_at_that_power_factor_microvolt_per_K": {"300 K": 190, "600 K": 235, "900 K": 265}, "gap_of_these_bands_eV": 5.15}, "ground_state": {"method": "r²SCAN", "program": "dft", "energy_above_hull_meV_per_atom": 22, "magnetic_order": "none"}, "notes_on_the_results": {"notes": ["The holes are so heavy that they may hop rather than move in bands, which the calculation assumes.", "The bands have a gap of 5.15 eV, against a gap of 5.15 eV without spin–orbit coupling.", "Within 0.3 eV of their top, the valence bands have maxima at the zone-boundary point k = (0.5, 0, −0.5) (one valley, shared by 2 bands), at the zone-boundary point k = (0.5, 0, 0) (one valley, shared by 2 bands, 0.05 eV lower), at the zone-boundary point k = (0.5, 0.5, −0.5) (one valley, 0.06 eV lower), at the zone-boundary point k = (0.5, 0.5, −0.5) (one valley, shared by 2 bands, 0.10 eV lower) and further off at other points. Here k is in the reciprocal axes of the conventional cell. Valleys with a barrier of under 15 meV between them count as one. Where two bands cross, the interpolation can make the crossing look like a valley.", "The sums count the calculated bands' states within 1.2 eV of the band edges, with BoltzTraP2's limit on the Fermi function's argument (fd._FD_XMAX) set to 60. For the second set, our script finds the mean squared velocity at each energy in bins of 0.005 meV, on up to eight randomly shifted k-meshes.", "BoltzTraP2 interpolated the bands from 258 k-points that symmetry leaves distinct, and misses further points near the edges by about 3 meV. The crystal's lattice planes lie up to 10.6 Å apart, so each k-point near a band edge was put on a line of 12 across the zone, at right angles to those planes. As a check, the sums were repeated with lines of half as many, and with a Fourier series that is smoother from one line to the next, each time with other random shifts. That changes the given tables of Seebeck coefficients and conductivities by 3% or less, with a coefficient's size taken as at least 86 μV/K and at most 500. Any that it changes by over 5%, or doesn't give, is null, as is an axis's coefficient wherever its conductivity is. So is any mass or power factor that rests on one, or itself changes by over 10%, or whose best doping isn't settled.", "The highest power factor is sought among the dopings of 10¹⁷ to 10²¹ per cm³ that give the coefficient the carriers' own sign, and leave the Fermi level within 0.5 eV of the gap. At 300, 600 and 900 K it is still rising at one of those limits."]}, "run_times": {"this_property": ["r²SCAN+SOC single point with band energies, 3 runs (60 atoms, 12 k-points): from 57 s (bands at 20 k-points) to 3.4 min (bands at 71 k-points) on 16 vCPUs (AMD EPYC), summing to 6.2 min.", "r²SCAN+SOC single point with band energies, 2 runs (60 atoms, 12 k-points): 5.2 min (bands at 94 k-points) and 8.5 min (bands at 93 k-points) on 16 vCPUs (Intel Xeon).", "BoltzTraP2, band interpolation and Boltzmann transport, 3 runs (60 atoms, 51 bands): from 42 s to 48 s (both of those: 258 irreducible k-points) on 4 vCPUs (AMD EPYC), summing to 2.2 min.", "BoltzTraP2, band interpolation and search for valleys (60 atoms, 51 bands, 77 irreducible k-points): 2 s on 4 vCPUs (Intel Xeon).", "Together these used 5.5 vCPU-hours."]}}